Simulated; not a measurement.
{"material": "amorphous SiO₂/largely crystalline HfO₂ with an oxide layer of 75% P and 25% Li", "family": "dipole layers between amorphous silica and largely crystalline hafnia", "design": {"dopant": "Li", "codopant": "P", "share": 75}, "added_cations_1e14_per_cm2": {"Li": 1.81, "P": 5.44}, "method": "Learned potentials made this structure. NEP89 quenched the two films, and PET-MAD relaxed them, and then, with every mass set to 25 u, melted the middle of the stack at 5000 K, held it at 3200 K for 4.5 ps, cooled it to 1400 K in 9 ps and then to 100 K, and relaxed it. r²SCAN at 500 eV (PAW, Γ point, dipole correction) then relaxed it for up to 12 steps, towards 0.12 eV/Å. Atoms tagged 0 stayed where the potentials put them, and those tagged 2 moved as one body. The undoped stacks' and crystalline oxides' values were calculated beforehand in the DFT code, with the same PAW files. A threshold shift is the vacuum step of a blank, which is the same stack with a layer of HfO₂, less this stack's. In trials with P alone, no chain of bonds joined the silica to the hafnia in 3 of 16 cells. The shift of such a cell is that of two separate faces with the oxide between them, and not of a bonded gate stack.", "check_against_measurements": "This method missed its check: for six elements, differences between mean shifts were 0.32 V off, where 0.25 was allowed and predicting no change gives 0.44. That supports a large change's direction, and not its size. The other quantities are unchecked. No measured shift was compared for Li. No measured shift was compared for P.", "limits": "There is no silicon channel, gate metal or fixed charge, and the layer was put at the interface by hand. The potentials have no explicit long-range electrostatics. PET-MAD's energies favour large dipoles more than r²SCAN's do, so it probably exaggerates differences between layers. The slab's free faces can set its gap. The melt's height is fixed by an assumed volume for each oxide, which the added thickness mostly repeats.", "note": "This is one small glass. Its step scatters from glass to glass by 0.6 to 1.2 V, depending on the layer, so only the mean of many is a prediction. A state's shares are as the DFT code divides it among the atoms, and another division would give other shares.", "zero_of_the_shifts": "The blank only adds HfO₂ to HfO₂, which should shift nothing, yet its vacuum step lies 0.26 ± 0.05 V from that of the stack with no layer, for an unknown cause. So the zero of these shifts is unsure by about that much, and those from the blank were mostly more negative than the measured ones.", "threshold_shift_of_all_cells_V": {"mean": -0.681, "standard_error": 0.123, "cells": 127, "mean_from_the_stack_with_no_layer": -0.417}, "r2SCAN": {"vacuum_step_hafnia_less_silica_eV": -0.471, "slab_gap_eV": 4.244, "highest_filled_state_shares": {"O": 0.94, "Si": 0.0, "Hf": 0.06, "Li": 0.0, "P": 0.0}, "lowest_empty_state_shares": {"O": 0.4, "Si": 0.0, "Hf": 0.6, "Li": 0.0, "P": 0.0}, "threshold_shift_V": -1.206, "largest_force_left_eV_per_angstrom": 0.095, "dopants": {"Li": {"effective_coordination_number": 2.63, "oxygen_bond_angstrom": 1.857, "share_of_its_oxygens_on_Si": 0.33, "share_of_its_oxygens_on_Hf": 0.0}, "P": {"effective_coordination_number": 3.81, "oxygen_bond_angstrom": 1.534, "share_of_its_oxygens_on_Si": 0.24, "share_of_its_oxygens_on_Hf": 0.33}}, "Si_O_Si_bridges": 45, "oxygens_on_one_Si": 6, "O_O_bonds": 0}, "structure_from_the_learned_potentials": {"cell_angstrom": [10.5, 10.5, 30.0], "elements": "O O O O Si O O Si Si Si O O Si O O O O Si Si O O O O O Si Si O Si O O O O O Si Si Si O Si Si Si Si O O O O O O Si O O O O O O O O O O Si Si Si O O Si O O Si O O O Si O O O Hf O O Hf O O O Hf O O Hf O Hf Hf O O O O Hf Hf Hf O O O Hf Hf O O O O O O O Hf Hf Hf Hf O O Hf Hf O O O O Hf O O Hf Hf O Hf O Hf O O O Hf O O O O O O Hf O O O O O Li O O O P O P O O O Li O P O O O O O P O O P O P", "tags": "010010111110011101101110100110101000000001110010011010100001000001101110212112121222212221121112211222222211111112221111121121121212121222221211111111111111111111111111", "positions_angstrom": [[6.782, 2.084, 7.615], [5.283, 3.985, 13.831], [2.41, 1.189, 8.413], [6.141, 0.869, 5.376], [1.057, 6.801, 11.177], [6.708, 7.78, 6.644], [6.528, 6.029, 12.848], [9.509, 2.07, 11.396], [9.962, 4.809, 9.847], [6.562, 8.562, 11.962], [2.513, 3.24, 12.639], [4.824, 8.987, 5.496], [7.979, 6.825, 7.062], [4.643, 1.833, 11.957], [4.796, 6.104, 9.969], [8.685, 5.727, 10.239], [10.348, 5.186, 8.297], [2.746, 0.334, 9.747], [8.788, 7.326, 9.996], [9.706, 1.882, 8.018], [2.334, 1.462, 10.834], [7.671, 8.101, 10.878], [9.561, 3.341, 10.399], [5.014, 4.557, 7.812], [5.362, 0.668, 11.06], [10.426, 5.354, 6.682], [1.465, 5.712, 6.23], [1.109, 2.894, 13.412], [2.04, 9.416, 9.493], [2.702, 5.34, 8.508], [10.332, 7.7, 10.54], [10.083, 3.88, 6.125], [0.242, 1.987, 12.408], [9.359, 0.531, 8.852], [7.016, 2.098, 6.002], [4.957, 0.007, 6.104], [5.346, 5.989, 5.554], [6.513, 0.741, 8.472], [1.21, 9.049, 8.136], [5.143, 7.518, 6.164], [9.977, 2.309, 6.471], [5.053, 8.041, 11.713], [2.474, 5.017, 14.614], [0.77, 5.274, 10.705], [9.336, 6.486, 6.186], [7.905, 10.429, 8.491], [4.219, 10.377, 10.233], [2.366, 6.455, 7.381], [0.948, 1.643, 6.136], [6.332, 10.173, 11.831], [6.222, 1.384, 9.912], [7.331, 5.355, 7.251], [1.128, 6.758, 12.813], [8.602, 1.874, 5.662], [3.806, 3.67, 10.197], [1.222, 7.476, 7.926], [6.362, 3.542, 5.602], [3.753, 7.246, 7.027], [2.174, 0.802, 6.816], [4.119, 6.813, 11.265], [5.979, 4.816, 6.532], [10.334, 9.829, 8.411], [5.356, 10.391, 7.701], [4.13, 4.898, 9.129], [1.809, 9.721, 6.788], [2.597, 7.222, 10.861], [3.311, 2.649, 11.371], [3.577, 0.885, 5.996], [9.49, 0.782, 10.434], [4.052, 5.749, 12.505], [1.062, 5.662, 13.933], [8.545, 7.534, 8.382], [7.636, 5.646, 22.798], [9.378, 2.077, 20.838], [2.384, 6.765, 23.094], [2.252, 7.11, 20.959], [2.486, 4.208, 20.296], [9.386, 1.513, 23.096], [9.456, 6.276, 17.838], [7.634, 8.172, 22.606], [9.741, 0.794, 17.124], [4.134, 4.181, 24.195], [4.126, 2.924, 22.611], [5.884, 8.137, 24.557], [2.384, 1.516, 23.096], [7.877, 4.655, 19.132], [5.886, 6.763, 23.089], [4.133, 9.43, 24.192], [2.387, 5.331, 24.624], [0.789, 1.805, 18.988], [8.288, 8.697, 15.685], [0.631, 8.171, 22.608], [7.789, 8.37, 20.432], [2.331, 0.344, 19.44], [4.022, 3.068, 20.54], [5.887, 5.329, 24.618], [0.632, 2.922, 22.613], [5.989, 6.94, 20.989], [5.634, 0.481, 19.168], [5.885, 1.514, 23.094], [9.385, 2.886, 24.566], [2.382, 8.138, 24.564], [5.884, 0.078, 24.621], [2.385, 0.08, 24.622], [4.134, 0.399, 22.802], [7.634, 2.921, 22.61], [8.24, 9.462, 18.637], [6.978, 8.802, 17.213], [7.48, 2.944, 20.444], [0.818, 3.164, 20.474], [4.023, 8.246, 20.467], [4.007, 1.749, 19.018], [2.335, 9.576, 20.945], [0.634, 9.427, 24.193], [7.635, 9.426, 24.191], [9.385, 0.076, 24.623], [7.55, 1.537, 19.078], [0.723, 9.639, 18.951], [5.699, 4.146, 20.216], [9.496, 0.506, 19.152], [9.417, 7.116, 20.906], [7.635, 0.397, 22.804], [5.847, 5.897, 19.203], [10.276, 2.381, 16.284], [9.384, 8.135, 24.561], [0.615, 8.336, 20.582], [10.274, 4.588, 19.535], [7.636, 4.18, 24.191], [5.857, 1.749, 20.984], [9.384, 5.329, 24.62], [5.989, 9.463, 20.435], [0.635, 4.178, 24.197], [2.368, 1.718, 21.024], [5.883, 2.889, 24.562], [3.921, 9.692, 18.969], [0.635, 0.395, 22.803], [0.637, 5.644, 22.804], [2.383, 2.888, 24.568], [9.386, 6.763, 23.091], [4.126, 8.174, 22.608], [9.408, 9.701, 20.799], [4.134, 5.648, 22.803], [8.202, 1.936, 12.412], [7.135, 8.543, 13.507], [9.82, 7.29, 16.329], [1.23, 2.238, 14.865], [0.261, 4.329, 13.556], [5.411, 5.359, 17.11], [5.327, 5.401, 13.427], [1.644, 4.293, 16.974], [4.755, 6.431, 16.283], [6.66, 1.219, 14.281], [4.178, 6.836, 19.106], [9.358, 3.821, 17.322], [5.249, 2.238, 13.814], [6.037, 10.449, 17.322], [9.268, 4.916, 18.417], [9.648, 8.062, 13.726], [8.935, 2.246, 14.782], [0.796, 6.269, 15.509], [4.866, 6.272, 14.758], [3.146, 6.38, 16.587], [2.044, 5.385, 16.078], [8.8, 10.428, 13.857], [5.226, 7.826, 16.575], [8.067, 1.366, 13.886], [7.078, 7.366, 18.673], [8.513, 8.875, 14.158]]}, "structure_after_r2SCAN": {"cell_angstrom": [10.5, 10.5, 30.0], "elements": "O O O O Si O O Si Si Si O O Si O O O O Si Si O O O O O Si Si O Si O O O O O Si Si Si O Si Si Si Si O O O O O O Si O O O O O O O O O O Si Si Si O O Si O O Si O O O Si O O O Hf O O Hf O O O Hf O O Hf O Hf Hf O O O O Hf Hf Hf O O O Hf Hf O O O O O O O Hf Hf Hf Hf O O Hf Hf O O O O Hf O O Hf Hf O Hf O Hf O O O Hf O O O O O O Hf O O O O O Li O O O P O P O O O Li O P O O O O O P O O P O P", "tags": "010010111110011101101110100110101000000001110010011010100001000001101110212112121222212221121112211222222211111112221111121121121212121222221211111111111111111111111111", "positions_angstrom": [[6.782, 2.084, 7.615], [5.081, 4.199, 14.192], [2.41, 1.189, 8.413], [6.141, 0.869, 5.376], [1.119, 6.932, 11.132], [6.708, 7.78, 6.644], [6.601, 5.951, 13.023], [9.529, 2.162, 11.383], [10.033, 4.891, 9.868], [6.662, 8.701, 11.909], [2.468, 3.288, 12.682], [4.824, 8.987, 5.496], [7.979, 6.825, 7.062], [4.612, 1.93, 11.977], [4.818, 6.116, 9.933], [8.768, 5.815, 10.3], [10.348, 5.186, 8.297], [2.724, 0.367, 9.773], [8.849, 7.4, 9.98], [9.706, 1.882, 8.018], [2.287, 1.508, 10.84], [7.755, 8.252, 10.806], [9.681, 3.41, 10.372], [5.014, 4.557, 7.812], [5.332, 0.767, 11.083], [10.426, 5.354, 6.682], [1.465, 5.712, 6.23], [1.022, 3.058, 13.45], [2.047, 9.436, 9.485], [2.702, 5.34, 8.508], [10.4, 7.811, 10.45], [10.083, 3.88, 6.125], [0.209, 2.067, 12.463], [9.359, 0.531, 8.852], [7.016, 2.098, 6.002], [4.957, 0.007, 6.104], [5.346, 5.989, 5.554], [6.513, 0.741, 8.472], [1.21, 9.049, 8.136], [5.143, 7.518, 6.164], [9.977, 2.309, 6.471], [5.212, 8.035, 11.675], [2.38, 5.305, 14.548], [0.861, 5.4, 10.666], [9.336, 6.486, 6.186], [7.905, 10.429, 8.491], [4.188, 10.43, 10.296], [2.366, 6.455, 7.381], [0.948, 1.643, 6.136], [6.324, 10.285, 11.84], [6.18, 1.417, 9.886], [7.331, 5.355, 7.251], [0.983, 7.0, 12.758], [8.602, 1.874, 5.662], [3.765, 3.697, 10.205], [1.222, 7.476, 7.926], [6.362, 3.542, 5.602], [3.753, 7.246, 7.027], [2.174, 0.802, 6.816], [4.215, 6.846, 11.255], [5.979, 4.816, 6.532], [10.334, 9.829, 8.411], [5.356, 10.391, 7.701], [4.13, 4.898, 9.129], [1.809, 9.721, 6.788], [2.688, 7.302, 10.905], [3.252, 2.701, 11.402], [3.577, 0.885, 5.996], [9.483, 0.853, 10.43], [4.138, 5.78, 12.48], [0.951, 5.859, 13.847], [8.545, 7.534, 8.382], [7.126, 6.497, 22.696], [8.905, 2.905, 20.694], [1.874, 7.616, 22.992], [1.757, 7.933, 20.847], [1.997, 5.019, 20.211], [8.876, 2.364, 22.994], [8.881, 6.883, 17.49], [7.123, 9.023, 22.504], [9.252, 1.37, 17.065], [3.624, 5.032, 24.092], [3.616, 3.776, 22.509], [5.374, 8.988, 24.455], [1.873, 2.367, 22.994], [7.425, 5.316, 18.94], [5.376, 7.614, 22.987], [3.623, 10.281, 24.09], [1.876, 6.182, 24.522], [0.31, 2.665, 18.707], [7.852, 9.431, 15.641], [0.121, 9.022, 22.506], [7.28, 9.174, 20.36], [1.846, 1.146, 19.325], [3.534, 3.871, 20.429], [5.377, 6.18, 24.516], [0.122, 3.773, 22.511], [5.487, 7.766, 20.894], [5.14, 1.256, 19.032], [5.375, 2.365, 22.992], [8.875, 3.737, 24.464], [1.872, 8.989, 24.462], [5.374, 0.929, 24.519], [1.875, 0.931, 24.52], [3.624, 1.25, 22.7], [7.124, 3.773, 22.508], [7.689, 10.278, 18.607], [6.552, 9.532, 17.129], [6.971, 3.728, 20.328], [0.331, 3.988, 20.321], [3.527, 9.051, 20.349], [3.527, 2.544, 18.911], [1.852, 10.404, 20.843], [0.124, 10.278, 24.091], [7.125, 10.277, 24.089], [8.875, 0.927, 24.52], [7.036, 2.32, 18.972], [0.214, 10.469, 18.894], [5.217, 4.956, 20.147], [8.964, 1.277, 19.094], [8.919, 7.937, 20.8], [7.125, 1.248, 22.702], [5.386, 6.698, 19.133], [10.082, 2.893, 16.409], [8.873, 8.986, 24.458], [0.125, 9.155, 20.497], [9.836, 5.388, 19.304], [7.126, 5.031, 24.089], [5.344, 2.553, 20.874], [8.873, 6.18, 24.518], [5.462, 10.271, 20.332], [0.125, 5.029, 24.095], [1.826, 2.539, 20.885], [5.373, 3.74, 24.46], [3.404, 10.483, 18.849], [0.125, 1.246, 22.701], [0.126, 6.495, 22.702], [1.873, 3.74, 24.466], [8.876, 7.614, 22.989], [3.616, 9.025, 22.506], [8.904, 10.526, 20.739], [3.623, 6.499, 22.701], [8.164, 2.209, 12.311], [7.337, 8.643, 13.389], [9.67, 7.626, 16.015], [1.065, 2.604, 14.982], [0.221, 4.522, 13.381], [5.136, 6.012, 17.097], [5.306, 5.515, 13.564], [1.652, 4.748, 17.008], [4.541, 6.993, 16.13], [6.626, 1.492, 14.194], [3.734, 7.65, 18.964], [8.994, 4.401, 17.168], [5.096, 2.432, 14.016], [5.526, 11.13, 17.207], [8.791, 5.566, 18.18], [9.688, 8.488, 14.281], [8.866, 2.624, 14.687], [0.596, 6.447, 15.397], [4.798, 6.668, 14.65], [2.925, 6.932, 16.33], [1.936, 5.758, 15.991], [8.768, 10.76, 13.711], [4.941, 8.427, 16.324], [8.03, 1.714, 13.818], [6.66, 8.121, 18.607], [8.46, 9.301, 14.25]]}, "run_times": ["melt and quench of 2 cells with the learned potential PET-MAD, 64 runs (168 atoms): 2,181 to 4,657 s each on 4 vCPUs (AMD EPYC, Intel Xeon).", "r²SCAN relaxation, 128 runs (168 atoms): 106 to 568 s each on 16 vCPUs (AMD EPYC, Intel Xeon).", "HSE06 single point, 4 runs (168 atoms): 390 to 736 s each on 16 vCPUs (AMD EPYC, Intel Xeon)."]}